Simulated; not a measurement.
{"formula": "Sr3Ir4Si4", "space_group": "I-43m", "property": "Mössbauer parameters", "of": {"nucleus": "193Ir"}, "method": {"name": "r²SCAN", "program": "dft", "known_error": "These runs use's own PAW data, which differ from the ground state's."}, "notes": ["Spin–orbit coupling is left out, which can move the gradients at and beside Ir. In our tests it moved some heavy elements' by next to nothing, and Bi's in Bi₂Se₃ by over half.", "The line was fitted to shifts from −2.26 to +0.26 mm/s, so one outside that range may be further off."], "structure": {"cell": {"a": 7.562}, "sites": [["Sr", "6b", 0, 0.5, 0.5], ["Ir", "8c", 0.1376, 0.1376, 0.1376], ["Si", "8c", 0.3166, 0.3166, 0.3166]], "relaxed_in": "r²SCAN", "starting_structure": "a calculated one, made by putting other elements into a structure from the Materials Project or the Crystallography Open Database and relaxing it with the learned potential PET-OMat"}, "values": {"sites": {"Ir": {"isomer_shift_mm_per_s": 0.32, "quadrupole_splitting_mm_per_s": -0.85, "Vzz_1e21_V_per_m2": -5.51, "asymmetry": 0, "Vzz_axis": "along ⟨111⟩ (towards a neighbouring Si)"}}}, "ground_state": {"method": "r²SCAN", "program": "dft", "energy_above_hull_meV_per_atom": 13, "magnetic_order": "none"}, "notes_on_the_results": {"notes": ["The parameters are for atoms at rest. Velocities are for the γ ray of 73 keV. The splitting has the sign of eQVzz, for the ground level's tabulated quadrupole moment Q of +751 mb (Stone, IAEA, INDC(NDS)-0833, 2021).", "By Löwdin's projections in the DFT code, Ir's d orbitals hold 8.10 electrons, and dxy + dx²−y² − (dxz + dyz)/2 − dz² is +0.05, with z along the axis of Vzz. These counts move charge from anions to cations, so they compare only between sites with like neighbours, and to about 0.03 electron. A positive imbalance makes Vzz more positive, but uneven p orbitals, which aren't counted, often outweigh it.", "The isomer shift is against Ir metal, from the density at the nucleus by a straight line that is fitted to the measured shifts of 7 sites. So few sites make the known error itself unsure, and five of them are complex ions, which we calculated in salts of our own choice."]}, "run_times": {"this_property": ["r²SCAN single point with electric field gradients (11 atoms, 10×10×10 k-mesh): 36 s on 4 vCPUs (Intel Xeon).", "r²SCAN single point with electric field gradients on a coarser k-mesh as a check (11 atoms, 8×8×8 k-mesh): 24 s on 4 vCPUs (Intel Xeon).", "r²SCAN single point (11 atoms, 8×8×8 k-mesh): 17 s on 4 vCPUs (AMD EPYC).", "Together these used 5.1 vCPU-minutes."]}}